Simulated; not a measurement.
{"material": "amorphous SiO₂/largely crystalline HfO₂ with an oxide layer of 75% Ti and 25% Lu", "family": "dipole layers between amorphous silica and largely crystalline hafnia", "design": {"dopant": "Ti", "codopant": "Lu", "share": 25}, "added_cations_1e14_per_cm2": {"Lu": 1.81, "Ti": 5.44}, "method": "Learned potentials made this structure. NEP89 quenched the two films, and PET-MAD relaxed them, and then, with every mass set to 25 u, melted the middle of the stack at 5000 K, held it at 3200 K for 4.5 ps, cooled it to 1400 K in 9 ps and then to 100 K, and relaxed it. r²SCAN at 500 eV (PAW, Γ point, dipole correction) then relaxed it for up to 12 steps, towards 0.12 eV/Å. Atoms tagged 0 stayed where the potentials put them, and those tagged 2 moved as one body. The undoped stacks' and crystalline oxides' values were calculated beforehand in the DFT code, with the same PAW files. A threshold shift is the vacuum step of a blank, which is the same stack with a layer of HfO₂, less this stack's.", "check_against_measurements": "This method missed its check: for six elements, differences between mean shifts were 0.32 V off, where 0.25 was allowed and predicting no change gives 0.44. That supports a large change's direction, and not its size. The other quantities are unchecked. No measured shift was compared for Lu. Measured with Ti alone, in other stacks: about +0.25 V for 1 nm of its oxide (Maeng et al., Applied Physics Letters 96, 082905, 2010).", "limits": "There is no silicon channel, gate metal or fixed charge, and the layer was put at the interface by hand. The potentials have no explicit long-range electrostatics. PET-MAD's energies favour large dipoles more than r²SCAN's do, so it probably exaggerates differences between layers. The slab's free faces can set its gap. The melt's height is fixed by an assumed volume for each oxide, which the added thickness mostly repeats.", "note": "This is one small glass. Its step scatters from glass to glass by 0.6 to 1.2 V, depending on the layer, so only the mean of many is a prediction. A state's shares are as the DFT code divides it among the atoms, and another division would give other shares.", "zero_of_the_shifts": "The blank only adds HfO₂ to HfO₂, which should shift nothing, yet its vacuum step lies 0.26 ± 0.05 V from that of the stack with no layer, for an unknown cause. So the zero of these shifts is unsure by about that much, and those from the blank were mostly more negative than the measured ones. This layer's mean shift is negative from the blank and positive from the stack with no layer, so the calculation doesn't show which way it moves a threshold.", "threshold_shift_of_all_cells_V": {"mean": -0.099, "standard_error": 0.064, "cells": 126, "mean_from_the_stack_with_no_layer": 0.167}, "r2SCAN": {"vacuum_step_hafnia_less_silica_eV": -0.976, "slab_gap_eV": 3.245, "highest_filled_state_shares": {"O": 0.96, "Si": 0.0, "Hf": 0.04, "Ti": 0.01, "Lu": 0.0}, "lowest_empty_state_shares": {"O": 0.2, "Si": 0.01, "Hf": 0.02, "Ti": 0.77, "Lu": 0.01}, "threshold_shift_V": -0.714, "largest_force_left_eV_per_angstrom": 0.1, "dopants": {"Lu": {"effective_coordination_number": 4.9, "oxygen_bond_angstrom": 2.179, "share_of_its_oxygens_on_Si": 0.6, "share_of_its_oxygens_on_Hf": 0.4}, "Ti": {"effective_coordination_number": 4.42, "oxygen_bond_angstrom": 1.871, "share_of_its_oxygens_on_Si": 0.43, "share_of_its_oxygens_on_Hf": 0.48}}, "Si_O_Si_bridges": 38, "oxygens_on_one_Si": 19, "O_O_bonds": 0}, "structure_from_the_learned_potentials": {"cell_angstrom": [10.5, 10.5, 29.0], "elements": "O O O O O O O O O Si O O Si Si O Si Si Si O O O O O O O Si O O O O O Si O O O O O O O O O O Si Si Si O Si O O O Si O O O Si Si O O Si Si Si O Si O Si Si O O Si O Si Si O Hf O O O O O O O Hf Hf O O O Hf Hf O Hf O O O Hf Hf O Hf O O O Hf O O O O O O Hf O O O O Hf O O Hf O Hf Hf O O O O Hf O Hf O O O O O Hf O Hf Hf O Hf Hf O Hf O Hf O O O O O O Ti O O Ti Lu O O Ti O O Lu O Ti Ti Ti O O O O", "tags": "10010001001010111010110111011000110111100011001000000010111011111011000022212112122111212112221111111212121121222111112212211211122222122122212211111111111111111111111", "positions_angstrom": [[2.919, 2.302, 10.201], [7.977, 2.748, 6.924], [0.426, 9.484, 7.506], [1.753, 9.603, 12.463], [2.584, 2.646, 5.796], [4.185, 0.449, 6.258], [9.515, 9.741, 5.32], [1.691, 5.789, 9.962], [2.039, 4.202, 7.823], [7.746, 1.691, 8.119], [9.829, 0.036, 12.162], [6.371, 1.012, 7.663], [2.408, 0.918, 9.535], [0.568, 9.525, 5.88], [6.05, 6.847, 15.388], [5.292, 4.954, 9.675], [1.866, 5.535, 11.568], [9.56, 9.828, 8.294], [3.336, 10.127, 9.789], [1.297, 8.131, 5.382], [8.237, 6.165, 10.3], [5.342, 8.532, 10.7], [8.597, 4.931, 5.682], [6.749, 2.216, 12.111], [7.534, 2.278, 9.606], [3.709, 3.046, 11.367], [0.085, 3.268, 6.294], [7.068, 6.536, 12.906], [5.507, 5.898, 10.909], [8.351, 9.051, 7.538], [9.152, 0.88, 8.124], [5.559, 10.349, 6.916], [3.781, 3.557, 18.065], [7.855, 8.729, 11.538], [2.138, 6.81, 7.558], [1.076, 0.684, 10.425], [9.695, 9.308, 9.798], [4.223, 2.191, 12.596], [3.106, 4.477, 11.726], [9.245, 4.48, 8.266], [2.243, 1.184, 7.949], [7.773, 6.522, 7.634], [9.354, 9.175, 11.371], [1.264, 8.111, 12.864], [9.147, 3.828, 6.758], [1.614, 5.299, 5.5], [2.014, 1.842, 14.475], [8.038, 7.598, 5.297], [1.598, 0.23, 5.547], [6.657, 4.666, 8.893], [1.607, 3.85, 6.304], [4.051, 5.562, 8.816], [10.165, 6.702, 6.662], [6.602, 9.758, 5.776], [6.31, 2.026, 10.613], [1.216, 6.734, 6.223], [8.246, 3.95, 15.981], [3.65, 8.483, 16.099], [4.912, 9.72, 9.735], [2.69, 1.112, 6.379], [3.602, 7.254, 17.131], [0.52, 4.97, 12.176], [0.921, 0.434, 12.027], [0.925, 7.889, 14.416], [7.844, 2.871, 17.156], [8.066, 5.465, 8.814], [5.123, 3.357, 10.381], [5.608, 0.64, 10.226], [8.619, 6.443, 6.261], [5.19, 9.317, 8.147], [2.451, 5.576, 8.571], [8.099, 9.102, 5.927], [5.493, 3.924, 21.886], [4.023, 7.425, 23.273], [2.728, 2.178, 23.648], [1.442, 5.748, 20.144], [5.17, 9.175, 23.699], [7.389, 9.365, 15.415], [9.451, 6.097, 19.606], [8.023, 3.926, 21.696], [9.442, 8.722, 19.653], [6.61, 5.675, 22.177], [1.359, 2.178, 22.173], [0.635, 3.877, 18.592], [9.974, 9.631, 16.061], [3.333, 5.867, 16.364], [1.36, 9.177, 22.171], [4.241, 4.152, 16.194], [10.421, 2.175, 23.7], [2.352, 0.302, 19.271], [1.4, 9.161, 20.076], [2.729, 9.18, 23.646], [2.727, 5.681, 23.647], [4.023, 0.425, 23.276], [7.915, 7.402, 19.472], [2.031, 2.137, 20.071], [2.433, 4.045, 19.486], [3.974, 0.94, 18.12], [6.645, 5.813, 20.023], [4.145, 5.399, 19.793], [5.682, 0.346, 19.116], [2.773, 7.427, 21.689], [2.713, 7.437, 18.503], [5.168, 5.674, 23.699], [1.943, 10.432, 17.196], [7.978, 5.678, 23.652], [5.746, 9.943, 17.154], [3.8, 10.441, 16.288], [0.243, 3.927, 21.887], [6.405, 8.829, 20.027], [0.244, 7.427, 21.886], [10.422, 9.176, 23.699], [9.274, 7.426, 23.279], [6.427, 2.093, 17.09], [5.881, 2.247, 19.966], [5.683, 4.173, 19.09], [0.203, 0.668, 18.593], [7.302, 5.418, 14.775], [4.022, 3.924, 23.277], [8.023, 0.426, 21.694], [9.578, 2.178, 20.436], [7.98, 2.178, 23.654], [8.025, 7.425, 21.694], [9.593, 4.0, 19.751], [5.697, 3.862, 14.558], [6.611, 2.177, 22.179], [4.04, 9.551, 19.744], [7.845, 7.561, 17.488], [7.987, 3.621, 18.586], [2.773, 0.427, 21.69], [5.495, 0.427, 21.886], [9.276, 0.425, 23.277], [0.244, 0.426, 21.882], [1.358, 5.678, 22.173], [4.426, 7.539, 19.86], [5.17, 2.175, 23.703], [6.611, 9.176, 22.176], [9.225, 0.311, 19.88], [5.497, 7.425, 21.885], [9.273, 3.926, 23.28], [7.979, 9.179, 23.651], [0.623, 7.412, 19.244], [2.771, 3.927, 21.692], [10.42, 5.677, 23.701], [7.51, 1.547, 14.378], [5.264, 0.891, 15.011], [0.617, 1.903, 15.376], [2.945, 3.058, 14.997], [6.992, 0.539, 15.902], [5.084, 7.386, 17.922], [10.294, 7.951, 12.033], [6.467, 8.154, 16.522], [9.236, 2.698, 14.521], [2.712, 0.438, 14.702], [5.907, 4.705, 17.205], [0.211, 0.562, 16.765], [8.846, 1.62, 16.63], [8.462, 4.304, 13.422], [9.193, 5.924, 12.331], [8.987, 6.613, 14.846], [5.782, 2.206, 13.749], [10.116, 7.79, 15.728], [6.632, 7.287, 11.35], [0.31, 7.25, 17.275], [7.67, 0.38, 18.797], [2.244, 6.968, 12.27], [1.299, 1.745, 12.933]]}, "structure_after_r2SCAN": {"cell_angstrom": [10.5, 10.5, 29.0], "elements": "O O O O O O O O O Si O O Si Si O Si Si Si O O O O O O O Si O O O O O Si O O O O O O O O O O Si Si Si O Si O O O Si O O O Si Si O O Si Si Si O Si O Si Si O O Si O Si Si O Hf O O O O O O O Hf Hf O O O Hf Hf O Hf O O O Hf Hf O Hf O O O Hf O O O O O O Hf O O O O Hf O O Hf O Hf Hf O O O O Hf O Hf O O O O O Hf O Hf Hf O Hf Hf O Hf O Hf O O O O O O Ti O O Ti Lu O O Ti O O Lu O Ti Ti Ti O O O O", "tags": "10010001001010111010110111011000110111100011001000000010111011111011000022212112122111212112221111111212121121222111112212211211122222122122212211111111111111111111111", "positions_angstrom": [[2.828, 2.318, 10.17], [7.977, 2.748, 6.924], [0.426, 9.484, 7.506], [1.701, 9.589, 12.384], [2.584, 2.646, 5.796], [4.185, 0.449, 6.258], [9.515, 9.741, 5.32], [1.662, 5.748, 9.946], [2.039, 4.202, 7.823], [7.746, 1.691, 8.119], [9.768, -0.002, 12.123], [6.371, 1.012, 7.663], [2.372, 0.91, 9.523], [0.568, 9.525, 5.88], [5.857, 6.695, 15.216], [5.283, 4.927, 9.66], [1.858, 5.519, 11.549], [9.56, 9.828, 8.294], [3.313, 10.135, 9.79], [1.297, 8.131, 5.382], [8.226, 6.168, 10.289], [5.28, 8.504, 10.689], [8.597, 4.931, 5.682], [6.709, 2.2, 12.075], [7.519, 2.281, 9.599], [3.666, 3.03, 11.314], [0.085, 3.268, 6.294], [7.004, 6.478, 12.868], [5.494, 5.833, 10.917], [8.351, 9.051, 7.538], [9.152, 0.88, 8.124], [5.559, 10.349, 6.916], [3.632, 3.385, 17.855], [7.818, 8.684, 11.551], [2.138, 6.81, 7.558], [1.008, 0.652, 10.352], [9.654, 9.269, 9.782], [4.152, 2.109, 12.501], [3.108, 4.47, 11.704], [9.245, 4.48, 8.266], [2.243, 1.184, 7.949], [7.773, 6.522, 7.634], [9.31, 9.123, 11.346], [1.25, 8.084, 12.782], [9.147, 3.828, 6.758], [1.614, 5.299, 5.5], [1.871, 1.791, 14.372], [8.038, 7.598, 5.297], [1.598, 0.23, 5.547], [6.657, 4.666, 8.893], [1.607, 3.85, 6.304], [4.051, 5.562, 8.816], [10.165, 6.702, 6.662], [6.602, 9.758, 5.776], [6.278, 2.007, 10.579], [1.216, 6.734, 6.223], [8.137, 3.823, 15.855], [3.47, 8.368, 15.946], [4.881, 9.706, 9.731], [2.69, 1.112, 6.379], [3.396, 7.122, 16.959], [0.52, 4.977, 12.194], [0.849, 0.404, 11.948], [0.912, 7.811, 14.324], [7.701, 2.732, 17.005], [8.066, 5.465, 8.814], [5.082, 3.314, 10.318], [5.607, 0.609, 10.203], [8.619, 6.443, 6.261], [5.19, 9.317, 8.147], [2.451, 5.576, 8.571], [8.099, 9.102, 5.927], [5.268, 3.71, 21.69], [3.798, 7.21, 23.077], [2.502, 1.963, 23.452], [1.208, 5.504, 19.944], [4.945, 8.96, 23.502], [7.195, 9.219, 15.272], [9.234, 5.891, 19.418], [7.798, 3.712, 21.5], [9.224, 8.516, 19.47], [6.384, 5.46, 21.98], [1.134, 1.963, 21.977], [0.451, 3.64, 18.366], [9.798, 9.504, 15.863], [3.144, 5.745, 16.173], [1.135, 8.962, 21.975], [4.108, 4.069, 16.023], [10.196, 1.96, 23.504], [2.161, 0.09, 19.118], [1.177, 8.957, 19.892], [2.503, 8.965, 23.449], [2.502, 5.466, 23.451], [3.798, 0.21, 23.08], [7.711, 7.19, 19.283], [1.835, 1.935, 19.878], [2.247, 3.829, 19.271], [3.792, 0.767, 18.007], [6.394, 5.644, 19.832], [3.931, 5.185, 19.608], [5.482, 0.12, 18.99], [2.548, 7.212, 21.492], [2.497, 7.243, 18.328], [4.943, 5.459, 23.502], [1.768, 10.275, 17.028], [7.752, 5.463, 23.456], [5.561, 9.79, 17.013], [3.64, 10.319, 16.155], [0.018, 3.713, 21.69], [6.206, 8.626, 19.844], [0.019, 7.212, 21.689], [10.196, 8.962, 23.502], [9.049, 7.212, 23.082], [6.264, 1.995, 16.921], [5.706, 2.031, 19.796], [5.51, 3.967, 18.897], [0.007, 0.46, 18.428], [7.179, 5.294, 14.691], [3.797, 3.709, 23.08], [7.798, 0.212, 21.498], [9.377, 1.972, 20.259], [7.754, 1.964, 23.457], [7.8, 7.211, 21.498], [9.449, 3.799, 19.573], [5.596, 3.765, 14.437], [6.385, 1.962, 21.982], [3.827, 9.32, 19.581], [7.622, 7.362, 17.298], [7.806, 3.461, 18.446], [2.548, 0.212, 21.494], [5.27, 0.212, 21.69], [9.051, 0.21, 23.081], [0.019, 0.212, 21.686], [1.133, 5.463, 21.976], [4.228, 7.303, 19.692], [4.945, 1.961, 23.507], [6.386, 8.961, 21.98], [9.012, 0.11, 19.692], [5.272, 7.211, 21.689], [9.048, 3.711, 23.084], [7.754, 8.964, 23.455], [0.414, 7.207, 19.087], [2.545, 3.712, 21.496], [10.195, 5.462, 23.505], [7.373, 1.403, 14.293], [5.12, 0.775, 14.908], [0.475, 1.809, 15.269], [2.788, 3.022, 14.84], [6.832, 0.389, 15.81], [4.872, 7.228, 17.744], [10.274, 7.912, 11.975], [6.261, 8.001, 16.351], [9.097, 2.562, 14.356], [2.576, 0.393, 14.583], [5.766, 4.598, 17.047], [0.055, 0.419, 16.613], [8.691, 1.477, 16.506], [8.362, 4.223, 13.322], [9.16, 5.889, 12.351], [8.913, 6.514, 14.677], [5.678, 2.092, 13.669], [10.035, 7.682, 15.557], [6.574, 7.265, 11.345], [0.108, 7.094, 17.12], [7.468, 0.183, 18.593], [2.26, 6.971, 12.187], [1.189, 1.735, 12.83]]}, "run_times": ["melt and quench of 2 cells with the learned potential PET-MAD, 64 runs (167 atoms): 2,076 to 5,847 s each on 4 vCPUs (AMD EPYC, Intel Xeon).", "r²SCAN relaxation, 128 runs (167 atoms): 122 to 1,165 s each on 16 vCPUs (AMD EPYC, Intel Xeon).", "HSE06 single point, 4 runs (167 atoms): 754 to 1,381 s each on 16 vCPUs (Intel Xeon)."]}